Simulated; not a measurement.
{"formula": "Rb3YBi2S6", "space_group": "C2/m", "property": "Bader charges", "method": {"name": "r²SCAN+rVV10, with Bader's analysis of the density", "program": "our DFT code", "known_error": "In our tests on over 100 crystals, our DFT code's and VASP's mean charges of an element differed by 0.01 e in the median, and by about 0.3 e at most, in perchlorates, where our DFT code's match a calculation with all the electrons."}, "notes": ["A Bader charge is not an oxidation state: in a salt it's usually smaller, and in an alloy it also counts how the atoms share the space.", "Our own script averages the atoms' charges, and gives any maximum of the density on a bond between two like atoms of a non-metal or metalloid to those atoms.", "The values leave out spin–orbit coupling.", "The remaining notes are on the crystal's structure and ground state.", "Without spin–orbit coupling, the gap in r²SCAN+rVV10 of a compound of Pb, Bi or Po can be far wider than the real one, as it is in PbTe and Bi₂Te₃.", "With spin–orbit coupling a gap in r²SCAN+rVV10 is usually too narrow, so it needn't be nearer the real one than the gap without."], "structure": {"cell": {"a": 7.126, "b": 12.341, "c": 7.976, "beta": 107.34}, "sites": [["Rb", "2a", 0, 0, 0], ["Rb", "4g", 0, 0.3304, 0], ["Y", "2d", 0, 0.5, 0.5], ["Bi", "4h", 0, 0.1664, 0.5], ["S", "4i", 0.2411, 0, 0.7001], ["S", "8j", 0.2291, 0.3372, 0.6989]], "relaxed_in": "r²SCAN+rVV10", "starting_structure": "a calculated one from the Alexandria database"}, "values": {"mean_charges_e": {"Rb": 0.8, "Y": 2.04, "Bi": 1.39, "S": -1.2}, "mean_basin_volumes_Å3": {"Rb": 27.4, "Y": 14.8, "Bi": 22.2, "S": 32.2}}, "ground_state": {"method": "r²SCAN+rVV10", "program": "our DFT code", "energy_above_hull_meV_per_atom": 0, "magnetic_order": "none"}, "run_times": {"this_property": ["Our DFT code, r²SCAN+rVV10 single point with Bader charges (12 atoms, 108 k-points): 10 s on 16 vCPUs (Intel Xeon)."]}}